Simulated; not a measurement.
{"formula": "Ti4V3Co5", "space_group": "Amm2", "property": "orbital make-up of the electronic states", "method": {"name": "r²SCAN, with Löwdin's projections of the states", "program": "our DFT code", "known_error": "In our tests on 61 crystals, our DFT code and VASP agreed within 0.05 eV on a centre and 1 point on a share nine times in ten, but another choice of orbitals often changes a share by 10 to 60% of itself, and typically moves a centre by 0.1 eV, or by 0.3 for an early metal's d and 0.7 for a metal's p."}, "notes": ["Our DFT code projects the states on free atoms' orbitals, made orthogonal by Löwdin's method, and our own script averages over energy, so counts and shares are approximate.", "A shell's centre is the mean energy of the middle 80% of its filled states, over all its element's atoms, and its marks are the means around their 10% and 90% points. Its count includes its share of the bonds, so a formally empty shell has one too.", "Energies are from the Fermi level, and states are counted down to −12 eV, or −17 for Ti 3d and V 3d. A shell may have gaps between its marks, so its centre is a mean and needn't be a level. Weight in a distant band can pull a mark far out, and the centre too.", "Densities of states are of both spins, and are converged to about 5%, except beside narrow peaks and in dips. Those at the Fermi level are averaged over about 0.1 eV, so beside a steep edge they take in its tail.", "The rest of the states lies in shells that aren't named, such as most elements' outer s, or in no orbital, as between the atoms. Most metals' empty p shells aren't projected on, so their neighbours' counts and shares take in part of that weight.", "The remaining notes are on the crystal's structure and ground state.", "r²SCAN puts the magnetic metals Cr, Fe and Co too low in energy beside many of their compounds, so one that has been made can seem unstable, most of all where that element is among its competing phases."], "caution": "The crystal's structure or ground state is in some doubt; see the notes after the results.", "structure": {"cell": {"a": 7.585, "b": 4.892, "c": 8.339}, "sites": [["Ti", "4c", 0.1942, 0, 0], ["Ti", "4c", 0.3238, 0, 0.3347], ["V", "2a", 0, 0, 0.4657], ["V", "4c", 0.2567, 0, 0.6671], ["Co", "2b", 0.5, 0, 0.8375], ["Co", "4d", 0, 0.2473, 0.2346], ["Co", "4e", 0.5, 0.2404, 0.0796]], "relaxed_in": "r²SCAN", "starting_structure": "a guess, made by putting other elements into another crystal's structure, and relaxing or resizing it with learned potentials"}, "values": {"filled_shells": {"Ti 3d": {"electrons_per_atom": 2.9, "centre_eV": -1.82, "lower_mark_eV": -3.9, "upper_mark_eV": -0.3}, "V 3d": {"electrons_per_atom": 4.0, "centre_eV": -2.04, "lower_mark_eV": -3.9, "upper_mark_eV": -0.5}, "Co 3d": {"electrons_per_atom": 7.9, "centre_eV": -2.26, "lower_mark_eV": -3.7, "upper_mark_eV": -0.8}}, "states_at_the_fermi_level_per_eV_per_atom": 0.94, "mean_states_per_eV_per_atom_in_ranges_from_the_fermi_level": {"−1.5 to 0 eV": 1.2, "−0.3 to 0 eV": 0.91, "0 to 0.3 eV": 0.94, "0 to 1.5 eV": 1.22}, "shares_at_the_fermi_level_percent": {"Ti 3d": 36, "Co 3d": 31, "V 3d": 23, "the rest": 11}, "states_at_the_fermi_level_per_eV_per_atom_of_its_element": {"Ti 3d": 1.02, "V 3d": 0.85, "Co 3d": 0.69}}, "ground_state": {"method": "r²SCAN", "program": "our DFT code", "energy_above_hull_meV_per_atom": 103, "magnetic_order": "antiferromagnetic", "kind_of_order_is_decided_in_this_method": false}, "notes_on_the_results": {"notes": ["Within 1.5 eV of the Fermi level the density of states, per eV and atom and averaged over about 0.1 eV, is highest (1.59) at −1.35 eV. Within 1.5 eV of the Fermi level it is lowest (0.83) at −0.30 eV.", "The remaining notes are on the crystal's structure and ground state.", "The magnetic order is undecided, since the lowest states are too close to rank with confidence. DFT often gives a metal weak moments that the real one lacks, so this one's may not be real."]}, "run_times": {"this_property": ["Our DFT code, r²SCAN single point with density of states (24 atoms, 175 k-points, 1,008-point k-mesh for the density of states, spin-polarised): 6.1 min on 16 vCPUs (AMD EPYC)."]}}